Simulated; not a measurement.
{"formula": "P2O5", "space_group": "Pnma", "property": "band gap under pressure", "method": {"name": "r²SCAN+rVV10, from cells of slightly less and more volume with the shape and atoms relaxed, at 0 K", "program": "dft", "known_error": "In our tests of r²SCAN on nine mostly stiff crystals without moments, the gap's dE/d ln V was on average 1.0 eV from the measured one and its dE/dP 7 meV per GPa, though a soft crystal's error per GPa can be many times that."}, "notes": ["Its molecules, chains or layers are only weakly bound to one another, so the modulus, and any slope per GPa, is rough.", "The remaining notes are on the crystal's structure and ground state.", "The gap in r²SCAN+rVV10 is typically 20 to 30% too narrow, by our tests."], "caution": "Some of these results are doubtful; see the notes after them.", "values": {"gap_slope_with_pressure_meV_per_GPa": null, "gap_slope_with_log_volume_eV": null, "least_direct_gap_slope_with_log_volume_eV": -2.78, "hydrostatic_bulk_modulus_GPa": 38.2}, "measured": ["Measured on P2O5 (amorphous): bulk modulus 25.3 GPa.", "Measured on P2O5 (amorphous): bulk modulus 24.8 GPa (293 K)."], "structure": {"cell": {"a": 9.1, "b": 4.899, "c": 7.108}, "sites": [["P", "4c", 0.0943, 0.25, 0.1581], ["P", "4c", 0.2619, 0.25, 0.7972], ["O", "4c", 0.1425, 0.25, 0.6635], ["O", "4c", 0.2257, 0.25, 0.0146], ["O", "4c", 0.4443, 0.25, 0.4133], ["O", "8d", 0.1299, 0.0017, 0.2905]], "relaxed_in": "r²SCAN+rVV10", "starting_structure": "a measured one from the Crystallography Open Database"}, "ground_state": {"method": "r²SCAN+rVV10", "program": "dft", "energy_above_hull_meV_per_atom": 0, "band_gap_eV": 6.18, "magnetic_order": "none"}, "notes_on_the_results": {"notes": ["With 2% less and more volume (steps of 0.02 in ln V), and the shape and atoms relaxed, the pressure changes by +0.80 and −0.73 GPa, which is a bulk modulus of 38.2 GPa. Each 1% of volume changes a by 0.50%, b by 0.04% and c by 0.47%.", "The r²SCAN+rVV10 gap changes by +41 meV when squeezed and by −53 meV when stretched. Those make no single slope, as the top of the valence bands moves to another k-point when stretched. The squeezed side alone gives a dE/d ln V of −2.04 eV and the stretched side −2.63, and neither counts as a result.", "The least direct gap changes by +53 meV when squeezed and by −58 meV when stretched, so its dE/d ln V is −2.78 eV and its dE/dP is 72.7 meV per GPa."]}, "run_times": {"this_property": ["r²SCAN+rVV10 relaxation in a fixed cell, 6 runs (28 atoms, 120 k-points): from 11 s (1 step) to 32 s (8 steps) on 16 vCPUs (AMD EPYC), summing to 2.1 min.", "r²SCAN+rVV10 single point with band energies, 3 runs (28 atoms, 36 k-points): from 7 s (bands at 46 k-points) to 12 s (bands at 40 k-points) on 16 vCPUs (AMD EPYC), summing to 28 s.", "Together these used 41 vCPU-minutes."]}}